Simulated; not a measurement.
{"formula": "ScPtGaSi", "space_group": "Cmc2_1", "property": "electric field gradients and quadrupole couplings", "method": {"name": "r²SCAN", "program": "dft", "known_error": "These runs use's own PAW data, which differ from the ground state's."}, "notes": ["The gradients are for atoms at rest. Vzz is the tensor's principal value of largest size. A coupling is the size of eQVzz/h, for the isotope's tabulated quadrupole moment Q (Stone, IAEA, INDC(NDS)-0833, 2021).", "Spin–orbit coupling is left out, which can move the gradients at and beside Pt. In our tests it moved some heavy elements' by next to nothing, and Bi's in Bi₂Se₃ by over half.", "We haven't compared a gradient at Pt with measurement, so the known error doesn't cover it."], "caution": "Some of these results are doubtful; see the notes after them.", "structure": {"cell": {"a": 4.175, "b": 9.716, "c": 6.371}, "sites": [["Sc", "4a", 0, 0.0809, 0], ["Pt", "4a", 0, 0.2063, 0.4908], ["Ga", "4a", 0, 0.3872, 0.1982], ["Si", "4a", 0, 0.3634, 0.7956]], "relaxed_in": "r²SCAN", "starting_structure": "a calculated one from the Open Quantum Materials Database"}, "values": {"sites": {"Sc": {"Vzz_1e21_V_per_m2": 2.02, "asymmetry": 0.98, "isotope": "45Sc", "quadrupole_coupling_size_MHz": 10.8, "highest_NQR_line_MHz": 2.07}, "Pt": {"Vzz_1e21_V_per_m2": 12.1, "asymmetry": 0.01, "Vzz_axis": "at 46° to its shortest bond (to Si)"}, "Ga": {"Vzz_1e21_V_per_m2": 2.57, "asymmetry": 0.53, "isotope": "69Ga", "quadrupole_coupling_size_MHz": 10.6, "highest_NQR_line_MHz": 5.55}, "Si": {"Vzz_1e21_V_per_m2": 1.72, "asymmetry": 0.36}}}, "ground_state": {"method": "r²SCAN", "program": "dft", "energy_above_hull_meV_per_atom": 56, "magnetic_order": "none"}, "notes_on_the_results": {"notes": ["Among the atoms of Pt, Vzz lies along 2 different directions.", "By Löwdin's projections in the DFT code, Pt's d orbitals hold 8.94 electrons, and dxy + dx²−y² − (dxz + dyz)/2 − dz² is +0.04, with z along the axis of Vzz. These counts move charge from anions to cations, so they compare only between sites with like neighbours, and to about 0.03 electron. A positive imbalance makes Vzz more positive, but uneven p orbitals, which aren't counted, often outweigh it.", "The gradient at Pt is what is left of large parts that cancel.", "At Sc, Ga and Si, a coarser mesh of k-points may change the gradient by up to a quarter, or by 0.04 × 10²¹ V/m² where it is small.", "Where the asymmetry is near 1, Vzz's sign and axis say little."]}, "run_times": {"this_property": ["r²SCAN single point with electric field gradients (8 atoms, 3,240 k-points): 3.3 min on 4 vCPUs (Intel Xeon).", "r²SCAN single point with electric field gradients on a coarser k-mesh as a check (8 atoms, 1,350 k-points): 72 s on 4 vCPUs (Intel Xeon).", "r²SCAN single point (8 atoms, 750 k-points): 73 s on 4 vCPUs (Intel Xeon).", "Together these used 23 vCPU-minutes."]}}